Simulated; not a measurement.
{"material": "amorphous SiO₂/largely crystalline HfO₂ with an oxide layer of 50% B and 50% Lu", "family": "dipole layers between amorphous silica and largely crystalline hafnia", "design": {"dopant": "B", "codopant": "Lu", "share": 50}, "added_cations_1e14_per_cm2": {"B": 3.63, "Lu": 3.63}, "method": "Learned potentials made this structure. NEP89 quenched the two films, and PET-MAD relaxed them, and then, with every mass set to 25 u, melted the middle of the stack at 5000 K, held it at 3200 K for 4.5 ps, cooled it to 1400 K in 9 ps and then to 100 K, and relaxed it. r²SCAN at 500 eV (PAW, Γ point, dipole correction) then relaxed it for up to 12 steps, towards 0.12 eV/Å. Atoms tagged 0 stayed where the potentials put them, and those tagged 2 moved as one body. The undoped stacks' and crystalline oxides' values were calculated beforehand in the DFT code, with the same PAW files. A threshold shift is the vacuum step of a blank, which is the same stack with a layer of HfO₂, less this stack's.", "check_against_measurements": "This method missed its check: for six elements, differences between mean shifts were 0.32 V off, where 0.25 was allowed and predicting no change gives 0.44. That supports a large change's direction, and not its size. The other quantities are unchecked. No measured shift was compared for B. No measured shift was compared for Lu.", "limits": "There is no silicon channel, gate metal or fixed charge, and the layer was put at the interface by hand. The potentials have no explicit long-range electrostatics. PET-MAD's energies favour large dipoles more than r²SCAN's do, so it probably exaggerates differences between layers. The slab's free faces can set its gap. The melt's height is fixed by an assumed volume for each oxide, which the added thickness mostly repeats.", "note": "This is one small glass. Its step scatters from glass to glass by 0.6 to 1.2 V, depending on the layer, so only the mean of many is a prediction. A state's shares are as the DFT code divides it among the atoms, and another division would give other shares.", "zero_of_the_shifts": "The blank only adds HfO₂ to HfO₂, which should shift nothing, yet its vacuum step lies 0.26 ± 0.05 V from that of the stack with no layer, for an unknown cause. So the zero of these shifts is unsure by about that much, and those from the blank were mostly more negative than the measured ones. This layer's mean shift is negative from the blank and positive from the stack with no layer, so the calculation doesn't show which way it moves a threshold.", "threshold_shift_of_all_cells_V": {"mean": -0.141, "standard_error": 0.079, "cells": 125, "mean_from_the_stack_with_no_layer": 0.133}, "r2SCAN": {"vacuum_step_hafnia_less_silica_eV": -1.014, "slab_gap_eV": 4.036, "highest_filled_state_shares": {"Si": 0.0, "O": 0.93, "Hf": 0.05, "B": 0.0, "Lu": 0.02}, "lowest_empty_state_shares": {"Si": 0.0, "O": 0.48, "Hf": 0.47, "B": 0.0, "Lu": 0.04}, "threshold_shift_V": -0.77, "largest_force_left_eV_per_angstrom": 0.085, "dopants": {"B": {"effective_coordination_number": 2.95, "oxygen_bond_angstrom": 1.372, "share_of_its_oxygens_on_Si": 0.33, "share_of_its_oxygens_on_Hf": 0.67}, "Lu": {"effective_coordination_number": 5.9, "oxygen_bond_angstrom": 2.223, "share_of_its_oxygens_on_Si": 0.4, "share_of_its_oxygens_on_Hf": 0.65}}, "Si_O_Si_bridges": 42, "oxygens_on_one_Si": 12, "O_O_bonds": 0}, "structure_from_the_learned_potentials": {"cell_angstrom": [10.5, 10.5, 29.0], "elements": "Si Si Si O O Si O Si O O O O O Si O Si O Si O O O Si O O Si O O O O O Si Si Si O Si Si O Si O O O O Si O Si O O O O O Si Si O O O Si Si O O O Si O O Si O O O O O O O O O O Hf O Hf Hf Hf O O Hf O O O O O O Hf Hf O Hf Hf O O Hf Hf O O Hf Hf Hf O O O Hf O Hf O Hf Hf O O O O O Hf O O Hf O O O O O O O O O O Hf O O O O O Hf O O Hf O O O Hf B O O Lu O O B O O Lu O Lu O Lu O O O B B O", "tags": "01111111100001010101110111110010001100111110011111000000000100001001011121112222112112211221212212122121211122121112112211112121121122212122222111111111111111111111", "positions_angstrom": [[6.223, 4.49, 6.615], [7.428, 3.979, 9.465], [0.002, 9.301, 14.437], [2.184, 4.76, 12.139], [7.748, 5.043, 12.74], [2.238, 5.318, 10.561], [0.988, 4.63, 9.752], [7.78, 4.762, 14.339], [9.188, 3.988, 14.649], [4.187, 0.811, 5.964], [7.568, 8.087, 6.066], [6.368, 3.982, 8.142], [7.666, 4.291, 5.867], [6.098, 9.428, 12.373], [9.73, 7.758, 7.547], [1.623, 1.088, 13.702], [4.166, 2.169, 8.158], [7.748, 10.41, 14.84], [9.373, 4.705, 7.801], [0.804, 8.755, 15.713], [2.591, 1.27, 12.422], [3.456, 0.168, 11.604], [4.89, 8.663, 6.419], [7.976, 6.115, 20.119], [9.72, 7.422, 12.228], [7.826, 5.464, 10.027], [8.163, 7.387, 11.705], [6.493, 9.418, 10.767], [3.679, 10.112, 8.258], [10.27, 10.38, 7.274], [6.918, 9.419, 9.149], [9.988, 9.17, 8.288], [6.169, 7.696, 6.875], [6.127, 0.39, 8.44], [7.36, 5.986, 11.49], [5.03, 4.496, 11.089], [9.416, 6.224, 5.517], [9.2, 7.764, 6.012], [8.951, 3.255, 9.574], [3.721, 4.795, 10.124], [4.685, 10.202, 12.543], [0.087, 8.357, 11.216], [1.465, 8.44, 10.364], [8.571, 9.499, 8.965], [10.389, 3.931, 8.814], [5.796, 8.045, 13.202], [7.208, 10.182, 13.328], [0.962, 10.121, 13.441], [2.105, 6.925, 10.347], [10.359, 5.99, 12.426], [9.216, 4.729, 6.171], [3.746, 9.859, 6.638], [6.428, 7.874, 8.498], [5.076, 3.48, 6.009], [2.205, 9.547, 6.097], [0.645, 10.102, 5.941], [0.906, 2.618, 6.272], [0.977, 9.071, 8.908], [0.717, 1.18, 5.469], [6.224, 3.505, 10.547], [3.995, 2.358, 6.538], [5.842, 6.102, 6.576], [2.51, 2.918, 6.146], [4.596, 0.791, 8.92], [4.215, 0.983, 10.444], [0.59, 2.769, 7.892], [10.373, 3.712, 5.595], [2.558, 9.452, 11.018], [10.183, 8.895, 5.246], [9.666, 8.185, 13.669], [9.408, 10.432, 14.901], [4.41, 3.911, 12.494], [9.734, 4.641, 21.932], [7.33, 9.305, 15.964], [6.947, 7.324, 16.391], [4.53, 0.886, 16.268], [0.985, 0.506, 22.225], [6.234, 8.415, 23.322], [2.73, 3.168, 23.324], [6.234, 9.889, 21.932], [10.058, 5.391, 17.874], [9.643, 2.09, 19.595], [6.233, 1.916, 21.739], [2.634, 1.14, 18.225], [1.032, 6.016, 20.114], [4.482, 1.872, 23.697], [0.984, 1.877, 23.697], [4.549, 0.818, 20.07], [6.39, 2.265, 19.684], [9.733, 3.17, 23.324], [2.735, 9.891, 21.938], [6.402, 7.263, 19.592], [6.23, 3.167, 23.324], [3.121, 9.633, 16.584], [0.984, 7.125, 23.698], [9.737, 8.419, 23.326], [2.482, 4.682, 16.399], [2.734, 1.919, 21.738], [0.67, 3.747, 16.453], [4.483, 0.505, 22.224], [4.481, 5.753, 22.217], [2.558, 7.772, 15.72], [6.237, 7.165, 21.735], [4.484, 6.315, 19.911], [7.979, 1.872, 23.695], [1.197, 10.128, 18.465], [2.747, 4.191, 18.402], [4.478, 10.42, 18.304], [7.984, 7.122, 23.691], [0.983, 5.758, 22.221], [4.758, 4.733, 18.398], [0.98, 4.319, 23.75], [4.599, 3.407, 19.942], [9.326, 3.088, 17.646], [2.454, 0.936, 15.095], [4.482, 4.313, 23.745], [9.768, 6.7, 19.328], [0.846, 0.516, 20.124], [9.74, 1.921, 21.74], [2.734, 8.417, 23.324], [2.912, 6.6, 17.434], [5.725, 5.95, 11.397], [6.308, 3.557, 18.067], [6.29, 0.998, 18.041], [7.982, 4.314, 23.746], [8.086, 3.18, 20.05], [9.736, 9.891, 21.937], [5.144, 7.48, 15.458], [0.613, 8.195, 18.834], [6.233, 4.638, 21.932], [2.548, 7.178, 19.464], [1.617, 6.085, 15.181], [4.485, 7.12, 23.69], [2.732, 7.168, 21.737], [9.744, 7.171, 21.738], [5.889, 8.981, 18.707], [7.982, 5.753, 22.219], [8.19, 7.861, 18.247], [2.73, 4.641, 21.935], [7.983, 0.503, 22.224], [4.486, 9.562, 23.749], [7.982, 9.563, 23.75], [0.986, 9.567, 23.754], [2.671, 2.54, 19.692], [3.183, 4.179, 13.01], [4.376, 4.198, 16.458], [7.578, 1.384, 15.464], [5.893, 2.604, 16.223], [2.731, 3.95, 14.264], [0.803, 3.12, 19.767], [4.815, 7.843, 14.159], [6.065, 6.283, 17.861], [3.018, 9.075, 19.13], [7.9, 10.061, 18.167], [8.023, 0.588, 20.037], [9.666, 2.133, 15.686], [3.477, 8.007, 13.962], [0.588, 4.634, 13.809], [7.876, 6.192, 15.171], [6.55, 3.92, 14.81], [0.537, 2.247, 13.922], [3.358, 0.339, 15.905], [10.172, 4.132, 17.401], [9.916, 0.495, 17.846]]}, "structure_after_r2SCAN": {"cell_angstrom": [10.5, 10.5, 29.0], "elements": "Si Si Si O O Si O Si O O O O O Si O Si O Si O O O Si O O Si O O O O O Si Si Si O Si Si O Si O O O O Si O Si O O O O O Si Si O O O Si Si O O O Si O O Si O O O O O O O O O O Hf O Hf Hf Hf O O Hf O O O O O O Hf Hf O Hf Hf O O Hf Hf O O Hf Hf Hf O O O Hf O Hf O Hf Hf O O O O O Hf O O Hf O O O O O O O O O O Hf O O O O O Hf O O Hf O O O Hf B O O Lu O O B O O Lu O Lu O Lu O O O B B O", "tags": "01111111100001010101110111110010001100111110011111000000000100001001011121112222112112211221212212122121211122121112112211112121121122212122222111111111111111111111", "positions_angstrom": [[6.223, 4.49, 6.615], [7.439, 4.012, 9.444], [-0.036, 9.335, 14.297], [2.152, 4.803, 12.03], [7.713, 5.1, 12.558], [2.252, 5.367, 10.469], [0.998, 4.692, 9.67], [7.695, 4.78, 14.144], [9.088, 4.016, 14.501], [4.187, 0.811, 5.964], [7.568, 8.087, 6.066], [6.368, 3.982, 8.142], [7.666, 4.291, 5.867], [6.062, 9.467, 12.288], [9.73, 7.758, 7.547], [1.527, 1.144, 13.555], [4.166, 2.169, 8.158], [7.729, 10.473, 14.65], [9.373, 4.705, 7.801], [0.745, 8.801, 15.589], [2.57, 1.332, 12.342], [3.453, 0.211, 11.578], [4.89, 8.663, 6.419], [7.934, 6.182, 19.854], [9.686, 7.451, 12.131], [7.817, 5.531, 9.896], [8.145, 7.467, 11.565], [6.433, 9.425, 10.698], [3.679, 10.112, 8.258], [10.27, 10.38, 7.274], [6.913, 9.428, 9.118], [9.988, 9.17, 8.288], [6.169, 7.696, 6.875], [6.127, 0.39, 8.44], [7.332, 6.077, 11.342], [5.026, 4.569, 11.001], [9.416, 6.224, 5.517], [9.2, 7.764, 6.012], [8.964, 3.285, 9.601], [3.722, 4.827, 10.018], [4.664, 10.252, 12.536], [0.117, 8.389, 11.191], [1.491, 8.471, 10.348], [8.571, 9.499, 8.965], [10.389, 3.931, 8.814], [5.786, 8.084, 13.114], [7.216, 10.248, 13.142], [0.931, 10.147, 13.296], [2.148, 6.972, 10.286], [10.286, 6.0, 12.284], [9.216, 4.729, 6.171], [3.746, 9.859, 6.638], [6.428, 7.874, 8.498], [5.076, 3.48, 6.009], [2.205, 9.547, 6.097], [0.645, 10.102, 5.941], [0.906, 2.618, 6.272], [0.977, 9.071, 8.908], [0.717, 1.18, 5.469], [6.238, 3.569, 10.532], [3.995, 2.358, 6.538], [5.842, 6.102, 6.576], [2.51, 2.918, 6.146], [4.596, 0.791, 8.92], [4.238, 1.02, 10.436], [0.59, 2.769, 7.892], [10.373, 3.712, 5.595], [2.579, 9.492, 10.98], [10.183, 8.895, 5.246], [9.611, 8.199, 13.578], [9.381, 10.483, 14.732], [4.386, 4.008, 12.401], [9.686, 4.68, 21.66], [7.273, 9.357, 15.735], [6.884, 7.384, 16.193], [4.447, 0.925, 15.962], [0.937, 0.546, 21.953], [6.186, 8.454, 23.05], [2.682, 3.207, 23.052], [6.186, 9.928, 21.66], [10.023, 5.503, 17.58], [9.61, 2.16, 19.343], [6.185, 1.955, 21.467], [2.595, 1.21, 17.971], [0.98, 6.071, 19.845], [4.434, 1.911, 23.425], [0.936, 1.916, 23.425], [4.506, 0.857, 19.804], [6.338, 2.316, 19.422], [9.686, 3.209, 23.052], [2.687, 9.93, 21.666], [6.359, 7.331, 19.348], [6.183, 3.206, 23.052], [3.018, 9.705, 16.389], [0.936, 7.164, 23.426], [9.689, 8.458, 23.054], [2.442, 4.741, 16.177], [2.686, 1.958, 21.467], [0.614, 3.829, 16.182], [4.436, 0.544, 21.952], [4.433, 5.792, 21.945], [2.523, 7.814, 15.536], [6.189, 7.204, 21.463], [4.439, 6.369, 19.671], [7.932, 1.911, 23.423], [1.152, 10.184, 18.171], [2.702, 4.226, 18.152], [4.428, 10.46, 18.045], [7.937, 7.161, 23.419], [0.935, 5.797, 21.949], [4.714, 4.79, 18.166], [0.932, 4.358, 23.478], [4.552, 3.463, 19.709], [9.303, 3.195, 17.441], [2.247, 1.038, 15.015], [4.434, 4.352, 23.473], [9.73, 6.772, 19.071], [0.791, 0.554, 19.841], [9.692, 1.96, 21.468], [2.686, 8.456, 23.052], [2.874, 6.648, 17.226], [5.697, 6.044, 11.243], [6.255, 3.611, 17.817], [6.224, 1.052, 17.768], [7.934, 4.353, 23.474], [8.031, 3.218, 19.802], [9.688, 9.93, 21.665], [5.034, 7.564, 15.34], [0.576, 8.272, 18.609], [6.185, 4.678, 21.66], [2.5, 7.254, 19.241], [1.588, 6.157, 14.955], [4.437, 7.159, 23.419], [2.684, 7.207, 21.465], [9.696, 7.21, 21.466], [5.845, 9.021, 18.405], [7.934, 5.792, 21.948], [8.148, 7.938, 18.001], [2.683, 4.68, 21.663], [7.936, 0.542, 21.952], [4.438, 9.601, 23.477], [7.934, 9.602, 23.478], [0.938, 9.606, 23.482], [2.626, 2.595, 19.441], [3.141, 4.222, 12.89], [4.343, 4.293, 16.22], [7.539, 1.437, 15.279], [5.804, 2.642, 15.981], [2.666, 3.945, 14.123], [0.767, 3.183, 19.559], [4.755, 7.896, 14.018], [6.035, 6.321, 17.644], [2.981, 9.138, 18.887], [7.853, 10.138, 17.895], [7.991, 0.63, 19.767], [9.631, 2.155, 15.532], [3.427, 8.04, 13.764], [0.505, 4.644, 13.675], [7.743, 6.207, 14.981], [6.446, 3.918, 14.524], [0.426, 2.292, 13.703], [3.23, 0.418, 15.715], [10.133, 4.234, 17.141], [9.879, 0.6, 17.552]]}, "run_times": ["melt and quench of 2 cells with the learned potential PET-MAD, 64 runs (164 atoms): 3,859 to 5,714 s each on 4 vCPUs (AMD EPYC, Intel Xeon).", "r²SCAN relaxation, 127 runs (164 atoms): 118 to 786 s each on 16 vCPUs (AMD EPYC, Intel Xeon).", "HSE06 single point, 4 runs (164 atoms): 453 to 815 s each on 16 vCPUs (AMD EPYC, Intel Xeon)."]}